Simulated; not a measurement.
{"formula": "MnGaGe", "space_group": "P4/nmm", "property": "lattice thermal conductivity", "of": {"temperature_K": 300}, "method": {"name": "the phonons' Boltzmann equation with three-phonon, four-phonon and isotope scattering but none by electrons or spins, and wave-like tunnelling between branches, on forces from r²SCAN", "program": "The DFT code, phono3py 4.13 and FourPhonon 1.3, with our own scripts for the force constants", "known_error": "In our test on six metals, against the lattice's part in published calculations that have the electrons' scattering, three came within 15% and three were about 2 to 4 times too high, and four carbides and nitrides that we checked for their high values were 4 to 9 times too high."}, "notes": ["The crystal is taken as perfectly ordered, and any mixing of its elements on one kind of site, as in a solid solution, would usually lower the conductivity, and greatly if their masses differ widely.", "The conductivity is a mean over directions, for the perfect lattice as it is at 0 K, whether or not that survives to this temperature.", "The force constants were fitted to the forces in 108 randomly displaced supercells, without the long-range forces of Born charges, which need a gap.", "The forces are those of the antiferromagnetic state that was calculated, at 0 K. Heat that the spins carry is left out, and so is their scattering of phonons. That scattering would lower the lattice's part, above all where the spins are disordered.", "In r²SCAN the crystal has no gap, or one of under 0.1 eV. Heat that electrons carry, which is most of a good metal's, is left out, and so is their scattering of phonons. In our test, InAs, InSb and black phosphorus, whose calculated gaps are under 0.1 eV, came within 13% of their measured conductivities. Cu, TiC and θ-TaN came within 15% of the lattice's part in published calculations that have that scattering, but W was 4 times as high. Al was about 2 to 3.5 times as high as published even without it. TiN, HfN, TaC and NbC, which were checked for their high values, were 4 to 9 times as high as published lattice parts.", "The strongest bonds set the cubic forces' share, which says little of a loosely held atom.", "The carriers' medians are weighted by the heat that each mode carries, and that of the free path needn't be the product of the other two. These medians follow whichever modes still carry the heat, so more scattering can raise them.", "Branches are counted from the lowest at each wavevector.", "The phonons' mesh has 2,025 wavevectors, and a listed mode's share of the heat is that of all its equivalent wavevectors together. The modes nearest Γ also stand for the longer waves that the mesh misses, so their shares, and those of the lowest frequencies, depend on the mesh.", "Tunnelling between branches is in the conductivity, and is left out of the shares of the heat and of the medians. Tunnelling isn't calculated again for any figure in grains, with one isotope or without four-phonon scattering.", "The grains' walls are taken to scatter every phonon.", "The heat capacity and the diffusivity too are the vibrations' alone.", "The supercells' electrons are smeared by 0.2 eV, which weakens any anomaly that comes from the Fermi surface.", "Wavevectors q are in the reciprocal axes of the conventional cell.", "The remaining notes are on the crystal's structure and ground state.", "r²SCAN can give a metal moments that are too large, or that the real one lacks, and can choose the wrong order.", "r²SCAN's large moments on Mn made several metals' volumes over 5% too large in our tests."], "values": {"conductivity_W_per_m_K": 5.2, "conductivity_by_axis_W_per_m_K": {"a": 4.9, "b": 4.9, "c": 5.8}, "isotopically_pure_conductivity_W_per_m_K": 5.2, "conductivity_in_100_nm_grains_W_per_m_K": 3.8, "lattice_thermal_diffusivity_mm2_per_s": 2.1, "isochoric_heat_capacity_MJ_per_m3_K": 2.43, "heat_carriers": {"median_free_path_nm": 23, "median_speed_km_per_s": 2.4, "median_lifetime_ps": 9.7, "percent_of_heat_capacity_that_carries_half_the_heat": 1.6}, "frequency_below_which_heat_is_carried_cm-1": {"50%": 63, "90%": 164}, "percent_of_heat_by_frequency_cm-1": {"0 to 20": 6, "20 to 40": 23, "40 to 60": 19, "60 to 80": 19, "80 to 100": 10, "100 to 120": 7, "120 to 140": 4, "140 to 160": 1, "160 to 180": 4, "180 to 200": 3, "over 200": 4}, "percent_of_heat_by_branch": {"1": 21, "2": 26, "3": 28, "4": 3, "5": 2, "6": 2, "7 to 18": 19}, "modes_that_carry_the_most_heat": [{"branch": 3, "at": "q = (1/15, 0, 1/9)", "equivalent_wavevectors": 8, "frequency_cm-1": 39, "speed_km_per_s": 4.7, "lifetime_ps": 32, "percent_of_heat": 3.9}, {"branch": 3, "at": "q = (0, 0, 1/9)", "equivalent_wavevectors": 2, "frequency_cm-1": 32, "speed_km_per_s": 5.1, "lifetime_ps": 62, "percent_of_heat": 2.8}, {"branch": 2, "at": "q = (1/15, 0, 0)", "equivalent_wavevectors": 4, "frequency_cm-1": 15, "speed_km_per_s": 2.8, "lifetime_ps": 110, "percent_of_heat": 2.5}, {"branch": 3, "at": "q = (1/15, 1/15, 1/9)", "equivalent_wavevectors": 8, "frequency_cm-1": 46, "speed_km_per_s": 4.5, "lifetime_ps": 22, "percent_of_heat": 2.2}, {"branch": 3, "at": "q = (1/15, 0, 0)", "equivalent_wavevectors": 4, "frequency_cm-1": 22, "speed_km_per_s": 4.0, "lifetime_ps": 40, "percent_of_heat": 1.8}, {"branch": 3, "at": "q = (2/15, 1/15, 1/9)", "equivalent_wavevectors": 16, "frequency_cm-1": 60, "speed_km_per_s": 4.1, "lifetime_ps": 13, "percent_of_heat": 1.7}, {"branch": 2, "at": "q = (1/15, 0, 1/9)", "equivalent_wavevectors": 8, "frequency_cm-1": 22, "speed_km_per_s": 2.6, "lifetime_ps": 41, "percent_of_heat": 1.6}, {"branch": 3, "at": "q = (1/15, 0, 2/9)", "equivalent_wavevectors": 8, "frequency_cm-1": 67, "speed_km_per_s": 4.6, "lifetime_ps": 17, "percent_of_heat": 1.5}], "heat_capacity_weighted_anharmonic_linewidth_percent_of_frequency": 2.4, "cubic_forces_at_classical_thermal_displacements_percent_of_harmonic": 21, "four_phonon_percent_of_heat_carrying_phonons_scattering": 11, "tunnelling_percent_of_conductivity": 4}, "structure": {"origin_choice": 2, "cell": {"a": 4.055, "c": 5.904}, "sites": [["Mn", "2a", 0.75, 0.25, 0], ["Ga", "2c", 0.25, 0.25, 0.2995], ["Ge", "2c", 0.25, 0.25, 0.7227]], "relaxed_in": "r²SCAN", "starting_structure": "a calculated one from the Materials Project"}, "ground_state": {"method": "r²SCAN", "program": "dft", "energy_above_hull_meV_per_atom": 41, "magnetic_order": "antiferromagnetic"}, "notes_on_the_results": {"notes": ["The conductivity would be 14% higher without four-phonon scattering, and 2% lower in the relaxation-time approximation.", "Our own correction for the longest sound waves, which phono3py's mesh samples poorly, gives 9% of the conductivity.", "A separate calculation of its harmonic spectrum, by frozen waves, found no imaginary mode at its own wavevectors."]}, "run_times": {"this_property": ["Drawing of randomly displaced supercells: 1 s on 4 vCPUs (AMD EPYC).", "r²SCAN single point, 112 runs (spin-polarised): from 17 s (18 atoms, 60 k-points) to 83 s (30 atoms, 108 k-points) on 16 vCPUs (AMD EPYC), summing to 65 min.", "phono3py and FourPhonon, phonon Boltzmann transport with three-phonon scattering and randomly sampled four-phonon processes, after a fit of force constants to given forces (6 atoms, 2,025 three-phonon q-points): 3.6 min on 16 vCPUs (AMD EPYC).", "Together these used 18 vCPU-hours."]}}